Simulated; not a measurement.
{"formula": "CdSbP", "space_group": "C2", "property": "point defect", "of": {"defect": "O on P's site"}, "method": {"name": "HSE06 supercell at one k-point, with the atoms held where r²SCAN+rVV10 left them after a search in PBEsol, and corrected for its size", "program": "VASP 6.6.1, with our DFT code for the band gap and the permittivities, and pydefect 0.10.1 for the correction"}, "notes": ["Charges from +1 to −1 were calculated, in a supercell of 48 atoms whose images lie 11.5 Å apart. There, at one mean-value k-point, away from Γ, VASP relaxed 13 defect structures with PBEsol, and then, with r²SCAN+rVV10, the best at each charge that the defect held. A relaxation stops, often at its first step in the second functional, once it is predicted to gain under 4 meV more in the first or 8 meV in the second, and that gain is counted. One that runs out of steps may have up to 50 meV left. The size correction (after Kumagai and Oba) uses a static permittivity of 19 to 24 by axis.", "VASP then ran HSE06 on three of the defect's structures and on the perfect cell, with the atoms held. Those are the states that were stable in r²SCAN or might become so, and the hybrid hasn't tested any other charge. The valence-band top is the perfect cell's highest level, moved by r²SCAN's step from its k-point to the true top, and the gap of 0.7 eV is HSE06's by our DFT code. These values leave out spin–orbit coupling, which hardly changes the ground state's gap.", "Only the nearest neighbours are listed, so longer bonds may be left out.", "A shallow level's depth isn't the hybrid's own, since the model takes its mass and permittivity from the study in r²SCAN."], "caution": "Some of these results are doubtful; see the notes after them.", "structure": {"cell": {"a": 4.75, "b": 11.494, "c": 6.212, "beta": 111.72}, "sites": [["Cd", "2a", 0, 0, 0], ["Cd", "2b", 0, 0.3053, 0.5], ["Sb", "4c", 0.0273, 0.6653, 0.7815], ["P", "4c", 0.1934, 0.358, 0.1681]], "relaxed_in": "r²SCAN+rVV10", "starting_structure": "a calculated one from the Alexandria database"}, "values": {"host_band_gap_eV": 0.71, "stable_charges": [1, 0], "transition_levels": [{"charges": "+1/0", "above_valence_band_eV": 0.71, "below_conduction_band_eV": 0.0, "kind": "shallow donor"}]}, "ground_state": {"method": "r²SCAN+rVV10", "program": "our DFT code", "energy_above_hull_meV_per_atom": 64, "magnetic_order": "none"}, "repeats": [{"of": "the study of a defect in HSE06", "report": ["Our DFT code repeated one HSE06 run for each charge that counts, on the structure that was picked from VASP's runs, with its own PAW files. Counting from the valence-band top, it has (+1/0) shallow, under 0.01 eV from the conduction-band bottom by a hydrogen-like model (shallow, under 0.01 eV from the conduction-band bottom by a hydrogen-like model). VASP's values are in brackets. Any hydrogen-like estimate comes from our DFT code's own mass. The gap, the step from the supercell's k-point to the true valence-band top and the permittivity weren't repeated. Our DFT code's orbitals weren't examined, so VASP's runs decide which states count. A shallow level is a hydrogen-like estimate, and the search for a deeper state wasn't repeated.", "VASP finds no acceptor level, and the states that our DFT code repeated give none."], "run_times": {"this_calculation": ["Our DFT code, HSE06 single point, 4 runs (48 atoms, 1 k-point): from 50 s (charged cell) to 4.1 min (spin-polarised) on 16 vCPUs (Intel Xeon), summing to 7.5 min.", "pydefect, finite-size charge corrections, 2 runs: 3 s each on 4 vCPUs (AMD EPYC).", "Our DFT code, r²SCAN+rVV10 single point with band energies (6 atoms, 180 k-points, bands at 26 k-points): 20 s on 4 vCPUs (Intel Xeon).", "Together these used 2.0 vCPU-hours."]}}], "notes_on_the_results": {"notes": ["As the Fermi level rises through the gap, the defect's charge goes from +1 to 0. (+1/0) is shallow: no deeper state of its electron was found, and a hydrogen-like model with a calculated band mass of 0.24 free-electron masses binds it by under 0.01 eV. No negative state was found to be stable in the gap (though the crossing (+1/−1) lies only 0.18 eV inside the conduction band).", "Counting from the valence-band top, the study from r²SCAN+rVV10's energies, in the same gap, has (+1/0) shallow, under 0.01 eV from the conduction-band bottom by a hydrogen-like model.", "At a charge of +1, it has 1 P at 1.64 Å and 1 Sb at 2.11 Å, where P had 1 P at 2.21 Å, 1 Sb at 2.54 Å and 2 Cd at 2.62 to 2.65 Å (of which 2 Cd are now 2.88 to 3.54 Å away), and lies 0.5 Å off the site, and one Cd atom has moved 0.8 Å away from the defect's site.", "At a charge of −1, HSE06 leaves a force of 0.8 eV/Å, net of any in the perfect cell, on an atom of a localised state that misses being stable by 0.37 eV, so that state might gain up to some tenths of an eV by relaxing.", "The remaining notes are on the crystal's structure and ground state.", "In r²SCAN+rVV10, a gap as narrow as this crystal's is often half the real one, or less."], "on_the_method": {"known_error": "Twenty donors' levels were 0.13 eV from measured ones on average, but the eight deeper than 0.1 eV were 0.3 off and the worst 1.2."}}, "run_times": {"this_property": ["Our DFT code, r²SCAN single point, 2 runs (6 atoms): 9 s (60 k-points) and 45 s (240 k-points) on 4 vCPUs.", "Our DFT code, r²SCAN single point with band energies, 4 runs (6 atoms, 160 k-points): from 8 s (bands at 20 k-points) to 34 s (bands at 244 k-points) on 4 vCPUs (Intel Xeon), summing to 75 s.", "Our DFT code, HSE06 single point with band energies (6 atoms, 108 k-points, bands at 7 k-points): 2.8 min on 16 vCPUs (Intel Xeon).", "Our DFT code, r²SCAN single point with band energies (6 atoms, 180 k-points, bands at 4 k-points): 12 s on 4 vCPUs (Intel Xeon).", "Our DFT code, r²SCAN DFPT Γ-point phonons, permittivity and Born charges with their ground state (6 atoms, 160 k-points, 1,089-point k-mesh for the density and further k-points of its own for the field's response): 6.4 min on 16 vCPUs (Intel Xeon).", "pydefect, finite-size charge corrections, 13 runs: 2 to 3 s each on 4 vCPUs, summing to 27 s.", "Its runs, timed or not, include those on the perfect crystal, and the semilocal search for the defect's structures."]}}